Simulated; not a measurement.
{"formula": "BiIn2Te3", "space_group": "Immm", "property": "plasma frequency and Fermi velocity", "method": {"name": "r²SCAN+rVV10", "program": "The DFT code and BoltzTraP2 26.3.1", "known_error": "In our tests on 28 metals, its plasma frequencies missed the measured ones by 13% in the median and were mostly too high, most of all in the magnets Fe and FeSn, at 1.7 and 2.6 times the measured."}, "notes": ["BoltzTraP2 interpolated the bands from 9786 irreducible k-points. The sums over the Fermi surface are at 300 K, without spin–orbit coupling. The plasma frequency is Drude's, unscreened. All electrons are taken to have one mean free path λ, which isn't calculated. Correlations that make electrons heavier are left out."], "values": {"plasma_frequency_eV": 4.3, "rms_fermi_velocity_1e5_m_per_s": 6.76, "resistivity_times_mean_free_path_1e-16_ohm_m2": 19.9, "lowest_plasma_frequency_eV": 3.95, "highest_plasma_frequency_eV": 4.78, "resistivity_times_mean_free_path_along_best_axis_1e-16_ohm_m2": 17.0, "resistivity_times_mean_free_path_along_worst_axis_1e-16_ohm_m2": 22.0}, "structure": {"cell": {"a": 4.424, "b": 6.311, "c": 13.515}, "sites": [["Bi", "2a", 0, 0, 0], ["In", "4i", 0, 0, 0.3348], ["Te", "2d", 0.5, 0, 0.5], ["Te", "4j", 0.5, 0, 0.1669]], "relaxed_in": "r²SCAN+rVV10", "starting_structure": "a calculated one from the Alexandria database"}, "ground_state": {"method": "r²SCAN+rVV10", "program": "dft", "energy_above_hull_meV_per_atom": 59, "magnetic_order": "none"}, "notes_on_the_results": {"notes": ["The plasma frequency is 4.78 eV along b, 4.12 along c and 3.95 along a, with a root mean square of 4.30. On their own k-mesh, these sums have 0.49 states per eV and atom at the Fermi level.", "The resistivity times λ is 17.0 × 10⁻¹⁶ Ω m² along b, 21.5 along c and 22.0 along a, with a harmonic mean of 19.9."]}, "run_times": {"this_property": ["r²SCAN+rVV10 single point with band energies (6 atoms, 243 k-points, bands at 77 k-points): 14 s on 4 vCPUs (AMD EPYC).", "r²SCAN+rVV10 single point with band energies, 14 runs (6 atoms, 243 k-points): from 9 s (bands at 192 k-points) to 40 s (bands at 2,447 k-points) on 16 vCPUs (AMD EPYC), summing to 5.2 min.", "BoltzTraP2, band interpolation and Boltzmann transport, 4 runs (6 atoms, 3 bands): from 6 s (77 irreducible k-points) to 11 s (1,178 irreducible k-points) on 4 vCPUs (Intel Xeon), summing to 32 s.", "BoltzTraP2, band interpolation and Boltzmann transport, 2 runs (6 atoms, 3 bands): 38 s (3,306 irreducible k-points) and 5.5 min (9,786 irreducible k-points) on 32 vCPUs (AMD EPYC).", "Together these used 4.7 vCPU-hours."]}}